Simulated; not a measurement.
{"formula": "SiC", "space_group": "F-43m", "property": "point defect", "of": {"defect": "interstitial Zn"}, "method": {"name": "HSE06 supercell at one k-point, with the atoms relaxed from where r²SCAN left them after a search in PBEsol, and corrected for its size, with r²SCAN's changes of energy in a larger supercell of 144 atoms", "program": "VASP 6.6.1, with our DFT code for the band gap and the permittivities, and pydefect 0.10.1 for the correction", "known_error": "This sort of defect wasn't checked systematically, but donors' levels deeper than 0.1 eV were 0.3 eV from measured ones on average, and anion vacancies' 0.5 eV; those tests had no larger supercell and no relaxation in the hybrid. This method failed a later check on impurities of many sorts, though it would have passed without the cases in Ge. It missed 11 of 52 measured levels, and we allowed at most a fifth. With each missed one put at a band edge, it was off by 17% of the gap on average, and a guess of mid-gap by 24%. That leaves out 54 more, which it hadn't settled or hadn't been run for. Of the 33 in hosts other than Ge it missed 2, and was off by 9%, against that guess's 24%."}, "notes": ["Charges from +2 to 0 were calculated, in a supercell of 72 atoms whose images lie 9.7 Å apart. There, at one mean-value k-point, away from Γ, VASP relaxed nine defect structures with PBEsol, and then, with r²SCAN, the best at each charge that the defect held. A relaxation stops, often at its first step in the second functional, once it is predicted to gain under 4 meV more in the first or 8 meV in the second, and that gain is counted. One that runs out of steps may have up to 50 meV left. The size correction (after Kumagai and Oba) uses a static permittivity of 9.8.", "Only its likeliest places were calculated, so a lower one may have been missed. Only the nearest neighbours are listed, so longer bonds may be left out.", "A shallow level's depth isn't the hybrid's own, since the model takes its mass and permittivity from the study in r²SCAN.", "The remaining notes are on the crystal's structure and ground state.", "The gap in r²SCAN is typically 20 to 30% too narrow, by our tests."], "caution": "Some of these results are doubtful; see the notes after them.", "structure": {"cell": {"a": 4.356}, "sites": [["Si", "4a", 0, 0, 0], ["C", "4c", 0.25, 0.25, 0.25]], "relaxed_in": "r²SCAN", "starting_structure": "a measured one from the Crystallography Open Database"}, "values": {"host_band_gap_eV": 2.23, "stable_charges": [2, 1, 0], "further_charges_may_be_stable": true, "transition_levels": [{"charges": "+2/+1", "above_valence_band_eV": 2.06, "below_conduction_band_eV": 0.17, "kind": "shallow donor"}, {"charges": "+1/0", "above_valence_band_eV": 2.19, "below_conduction_band_eV": 0.04, "kind": "shallow donor"}]}, "ground_state": {"method": "r²SCAN", "program": "our DFT code", "energy_above_hull_meV_per_atom": 0, "magnetic_order": "none"}, "notes_on_the_results": {"notes": ["VASP then relaxed the perfect cell and four of the defect's structures in HSE06, on the same lattice. The perfect cell's atoms hardly moved. The valence-band top is the perfect cell's highest level, moved by r²SCAN's step from its k-point to the true top, and the gap of 2.2 eV is HSE06's by our DFT code.", "With r²SCAN, VASP also relaxed the states that are stable or nearly so in a larger supercell, of 144 atoms whose images lie 12.7 Å apart, and corrected them likewise. That changed their energies by −0.09 eV at +2. HSE06 wasn't run in that cell, and its energies at those charges are given the same changes.", "As the Fermi level rises through the gap, the defect's charge goes from +2 to +1, then 0. (+2/+1) is shallow: no deeper state of its electron was found, and a hydrogen-like model with a calculated band mass of 0.29 free-electron masses binds it by roughly 0.17 eV. (+1/0) is shallow: no deeper state of its electron was found, and a hydrogen-like model with a calculated band mass of 0.29 free-electron masses binds it by roughly 0.042 eV. No negative state was found to be stable in the gap.", "Counting from the valence-band top, the study from r²SCAN's energies, in the same gap, has (+2/+1) shallow, about 0.17 eV from the conduction-band bottom by a hydrogen-like model; (+1/0) shallow, about 0.042 eV from the conduction-band bottom by a hydrogen-like model.", "At a charge of +2, it has 4 C at 1.95 Å and 6 Si at 2.34 Å.", "The defect's own relaxation in HSE06 gained 0.00 eV at +2, 0.02 eV at +1 and 0.02 eV at 0.", "No run was made at a negative charge, since the search stops where PBEsol shows no level of the defect's own for more electrons, so such a state isn't ruled out.", "These further numbers aren't settled. Another state at a charge of +1 isn't counted, since some of the charge is in a band. If it is counted, then by HSE06's own states, at +2, +1 and 0, (+2/+1) lies 0.01 eV below the conduction-band bottom. The energy of so spread an electron depends on the cell. At its one k-point, the perfect crystal's lowest empty level lies 0.76 eV above the conduction-band bottom, and the electron gains up to 0.18 eV by exchange with itself.", "The functionals r²SCAN, HSE06 and DD-RSH-CAM agree that this defect can turn positive (a donor level), and that it is stable at a charge of +2, +1 and 0. A level counts here however deep it is, and needn't dope the crystal. Further charges may be stable in each. Of the levels that can be compared, (+2/+1) differs most: r²SCAN, HSE06 and DD-RSH-CAM make it shallow by the same hydrogen-like model, and differ by 1% of the gap. These results aren't independent: each hybrid starts from r²SCAN's structures and spins and tries no other charge, and r²SCAN takes HSE06's band edges.", "Across a series of dopants between the atoms in this crystal, r²SCAN, HSE06 and DD-RSH-CAM agree on the trend of the levels that all three give as values. Among 9 dopants, 35 pairs of those levels have the same charges and lie at least 5% of the gap apart in some functional, and all three put 35 of these pairs in the same order. That leaves out any level that one of them doesn't settle, on which they may agree less. On whether a dopant can turn positive, negative, both or neither anywhere in the gap, they agree for 9 of the 9 whose stable charges all three give."]}, "run_times": {"this_property": ["Our DFT code, r²SCAN single point (2 atoms, 432 k-points): 3 s on 4 vCPUs (AMD EPYC).", "Our DFT code, HSE06 single point with band energies (2 atoms, 432 k-points, bands at 1 k-point): 4 s on 16 vCPUs (AMD EPYC).", "Our DFT code, r²SCAN single point with band energies (2 atoms, 10×10×10 k-mesh, bands at 4 k-points): 3 s on 4 vCPUs (AMD EPYC).", "Our DFT code, r²SCAN DFPT Γ-point phonons, permittivity and Born charges with their ground state (2 atoms, 432 k-points, further k-points of its own for the field's response): 5 s on 4 vCPUs (AMD EPYC).", "pydefect, finite-size charge corrections, 12 runs: 2 to 3 s each on 4 vCPUs, summing to 25 s.", "Its runs, timed or not, include those on the perfect crystal, and the semilocal search for the defect's structures."]}}